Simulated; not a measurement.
{"formula": "Sr2MnRhO6", "space_group": "I4/m", "property": "Bader charges", "method": {"name": "r²SCAN+U (U = 1.7 eV on Mn), with Bader's analysis of the density", "program": "our DFT code", "known_error": "In our tests on over 100 crystals, our DFT code's and VASP's mean charges of an element differed by 0.01 e in the median, and by about 0.3 e at most, in perchlorates, where our DFT code's match a calculation with all the electrons."}, "notes": ["A Bader charge is not an oxidation state: in a salt it's usually smaller, and in an alloy it also counts how the atoms share the space.", "Our own script averages the atoms' charges, and gives any maximum of the density on a bond between two like atoms of a non-metal or metalloid to those atoms.", "Electrons between the atoms, as in an electride, count as an atom's unless the density has a maximum there.", "The remaining notes are on the crystal's structure and ground state.", "r²SCAN+U can choose the wrong magnetic order, or give one to a crystal that really has none."], "caution": "The crystal's structure or ground state is in some doubt; see the notes after the results.", "structure": {"cell": {"a": 5.432, "c": 7.859}, "sites": [["Sr", "4d", 0, 0.5, 0.25], ["Mn", "2a", 0, 0, 0], ["Rh", "2b", 0, 0, 0.5], ["O", "4e", 0, 0, 0.2455], ["O", "8h", 0.2057, 0.283, 0]], "relaxed_in": "r²SCAN+U (U = 1.7 eV on Mn)", "starting_structure": "a calculated one from the Alexandria database"}, "values": {"mean_charges_e": {"Sr": 1.63, "Mn": 1.99, "Rh": 1.63, "O": -1.15}, "mean_basin_volumes_Å3": {"Sr": 15.0, "Mn": 6.7, "Rh": 10.5, "O": 11.5}}, "ground_state": {"method": "r²SCAN+U", "program": "our DFT code", "energy_above_hull_meV_per_atom": 48, "magnetic_order": "ferromagnetic"}, "notes_on_the_results": {"notes": ["The remaining notes are on the crystal's structure and ground state.", "The crystal comes out as a metal with its U, which suits insulators: a U favours moments, and an order of charges or orbitals that would open a gap can be missed.", "The ground state leaves out spin–orbit coupling, which is strong on Rh, and can change or remove the moments, and with them the order and any gap."]}, "run_times": {"this_property": ["Our DFT code, r²SCAN+U single point with Bader charges (10 atoms, 1,024 k-points, spin-polarised): 26 s on 16 vCPUs (AMD EPYC)."]}}